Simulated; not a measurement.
{"formula": "CrRh4ZnGa2", "space_group": "P4/mmm", "property": "relaxed structure and formation energy", "method": {"name": "r²SCAN", "program": "dft", "known_error": "On magnetic metals in our tests, it missed measured formation enthalpies by 0.08 eV per atom and volumes by 2% on average. Its competing phases and elements may have used one too. Put on one zero, their energies agreed within 0.13 meV per atom in nine of ten, but about one magnetic run in fifty ended in another state."}, "notes": ["A learned potential took the relaxation's first steps, and DFT finished it. No distortion of lower symmetry was looked for, except any that an order of spins or orbitals brings, so the crystal may be unstable against one.", "The hull is built from a list of measured and predicted phases of these elements, in the same method. Most of those were relaxed by a learned potential and then loosely by DFT, which in a few left the potential's cell as it was.", "In our tests the cohesive energies of 22 transition metals missed by 0.4 eV per atom on average, and a compound carries its elements' errors in proportion.", "The states at the Fermi level are averaged over about 0.1 eV.", "A label such as Ga1 counts that element's sites, in the structure's order.", "Our list of phases has no other structure of this formula, so none was compared.", "r²SCAN puts the magnetic metals Cr, Fe and Co too low in energy beside many of their compounds, so one that has been made can seem unstable, most of all where that element is among its competing phases. In our tests, the formation energies of CoSb, Co₂P, Zr₂Co, HfCo₂, FeGe, FeSi and Cr₃Si lay about 0.1 to 0.2 eV per atom above measured ones, but those of Pt's alloys with Cr or Fe (CrPt₃, FePt, FePt₃ and Fe₃Pt) lay about as far below.", "r²SCAN can give a metal moments that are too large, or that the real one lacks, and can choose the wrong order."], "structure": {"cell": {"a": 4.234, "c": 6.001}, "sites": [["Cr", "1a", 0, 0, 0], ["Rh", "4i", 0, 0.5, 0.2496], ["Zn", "1d", 0.5, 0.5, 0.5], ["Ga", "1b", 0, 0, 0.5], ["Ga", "1c", 0.5, 0.5, 0]], "relaxed_in": "r²SCAN", "before_relaxation": {"source": "a calculated one from the Open Quantum Materials Database", "space_group": "P4/mmm", "cell": {"a": 4.276, "c": 6.047}, "sites": [["Cr", "1a", 0, 0, 0], ["Rh", "4i", 0, 0.5, 0.2479], ["Zn", "1d", 0.5, 0.5, 0.5], ["Ga", "1b", 0, 0, 0.5], ["Ga", "1c", 0.5, 0.5, 0]]}}, "values": {"formation_energy_eV_per_atom": -0.595, "energy_above_hull_meV_per_atom": 0, "cohesive_energy_eV_per_atom": 4.64, "band_gap_eV": 0.0, "states_at_fermi_level_per_eV_per_atom": 0.62, "unenhanced_sommerfeld_coefficient_mJ_per_K2_per_mol_of_atoms": 1.47, "density_g_per_cm3": 10.32, "volume_Å3_per_atom": 13.45, "magnetic_order": "antiferromagnetic", "kind_of_order_is_decided_in_this_method": true, "net_moment_μB_per_formula_unit": 0.0, "dimensions_of_bonding": 3, "is_polar": false, "nearest_neighbours_Å": {"Cr–Rh": 2.59, "Rh–Ga": 2.59, "Rh–Zn": 2.6}, "neighbours": {"Cr": "8 Rh at 2.59 Å and 6 Ga (4 at 2.99 and 2 at 3.00 Å)", "Rh": "2 Cr at 2.59 Å, 4 Ga (2 at 2.59 and 2 at 2.60 Å), 2 Zn at 2.60 Å and 6 Rh (4 at 2.99, 1 at 3.00 and 1 at 3.01 Å)", "Zn": "8 Rh at 2.60 Å and 6 Ga (4 at 2.99 and 2 at 3.00 Å)", "Ga1": "8 Rh at 2.60 Å, 4 Zn at 2.99 Å and 2 Cr at 3.00 Å", "Ga2": "8 Rh at 2.59 Å, 4 Cr at 2.99 Å and 2 Zn at 3.00 Å"}, "lowest_mixture_of_other_formulas": [{"formula": "Rh2CrGa", "space_group": "Fm-3m", "share_of_atoms": 0.5, "formation_energy_eV_per_atom": -0.492, "structure_is_from": "the Materials Project"}, {"formula": "Rh2ZnGa", "space_group": "Fm-3m", "share_of_atoms": 0.5, "formation_energy_eV_per_atom": -0.676, "structure_is_from": "the Materials Project"}], "energy_above_that_mixture_meV_per_atom": -11}, "notes_on_the_results": {"notes": ["The formation energy is relative to antiferromagnetic bcc Cr, fcc Rh, hcp Zn and α-Ga."]}, "run_times": {"relaxation_and_ground_state": ["The learned potential PET-OMat, first guess at the structure, which DFT may not use (8 atoms): 10 s on 4 vCPUs (AMD EPYC).", "r²SCAN single point, 10 runs: from 10 s (8 atoms, 96 k-points, spin-polarised) to 26 s (8 atoms, 810 k-points, spin-polarised) on 4 vCPUs (AMD EPYC), summing to 3.0 min.", "r²SCAN single point, 4 runs (16 atoms, spin-polarised): from 13 s (250 k-points, light settings) to 25 s (432 k-points) on 16 vCPUs (AMD EPYC), summing to 72 s.", "r²SCAN relaxation, 2 runs (spin-polarised): 11 s (8 atoms, 360 k-points, 5 steps) and 37 s (16 atoms, 432 k-points, 4 steps) on 16 vCPUs (AMD EPYC).", "r²SCAN single point with band energies (16 atoms, 432 k-points, bands at 168 k-points, spin-polarised): 46 s on 16 vCPUs (AMD EPYC).", "Together these used 57 vCPU-minutes."]}}